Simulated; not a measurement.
{"formula": "TlPrIn2I6", "space_group": "R3", "property": "orbital make-up of the electronic states", "method": {"name": "r²SCAN+rVV10, with Löwdin's projections of the states", "program": "our DFT code", "known_error": "In our tests on 61 crystals, our DFT code and VASP agreed within 0.05 eV on a centre and 1 point on a share nine times in ten, but another choice of orbitals often changes a share by 10 to 60% of itself, and typically moves a centre by 0.1 eV, or by 0.3 for an early metal's d and 0.7 for a metal's p."}, "notes": ["Our DFT code projects the states on free atoms' orbitals, made orthogonal by Löwdin's method, and our own script averages over energy, so counts and shares are approximate.", "A shell's centre is the mean energy of the middle 80% of its filled states, over all its element's atoms, and its marks are the means around their 10% and 90% points. Its count includes its share of the bonds, so a formally empty shell has one too.", "Energies are from the valence-band top, and states are counted down to −17 eV. A shell may have gaps between its marks, so its centre is a mean and needn't be a level. Weight in a distant band can pull a mark far out, and the centre too.", "The shares of the highest filled and the lowest empty state are means over any states that are degenerate with them. Those within 0.3 eV can differ, since a flatter band nearby can outweigh that state.", "The rest of the states lies in shells that aren't named, such as most elements' outer s, or in no orbital, as between the atoms. Most metals' empty p shells aren't projected on, so their neighbours' counts and shares take in part of that weight.", "The d shell of Pr is wide enough to take in part of the neighbours' states, so its weight in the filled states can be too high.", "These states are calculated without spin–orbit coupling, which would split I 5p, In 5p and Tl 6p.", "The remaining notes are on the crystal's structure and ground state.", "Pr is calculated as trivalent, with its 4f electrons held in the core, so their moment and levels are left out. Its PAW file is pslibrary's, regenerated with an added f projector that was set by agreement with VASP.", "The gap in r²SCAN+rVV10 is usually too narrow, but the 4f levels that are left out, above all Pr's and Tb's, can really lie inside a wide gap, and make the real one narrower still.", "With spin–orbit coupling a gap in r²SCAN+rVV10 is usually too narrow, so it needn't be nearer the real one than the gap without.", "The ground state's values with spin–orbit coupling are our DFT code's without it, plus the changes that VASP finds in r²SCAN, since our DFT code can't add it with our PAW files that hold 4f electrons in the core."], "caution": "The crystal's structure or ground state is in some doubt; see the notes after the results.", "structure": {"cell": {"a": 8.651, "c": 21.143}, "sites": [["Tl", "3a", 0, 0, 0], ["Pr", "3a", 0, 0, 0.4842], ["In", "3a", 0, 0, 0.2764], ["In", "3a", 0, 0, 0.7952], ["I", "9b", 0.0049, 0.3892, 0.2291], ["I", "9b", 0.0448, 0.6557, 0.0563]], "relaxed_in": "r²SCAN+rVV10", "starting_structure": "a calculated one from the Alexandria database"}, "values": {"filled_shells": {"Tl 6s": {"electrons_per_atom": 2.0, "centre_eV": -4.53, "lower_mark_eV": -5.4, "upper_mark_eV": -1.0}, "Tl 6p": {"electrons_per_atom": 0.9, "centre_eV": null, "lower_mark_eV": null, "upper_mark_eV": -1.7}, "Pr 5d": {"electrons_per_atom": 1.8, "centre_eV": null, "lower_mark_eV": null, "upper_mark_eV": -1.1}, "In 5s": {"electrons_per_atom": 2.0, "centre_eV": -2.73, "lower_mark_eV": -4.5, "upper_mark_eV": -0.2}, "In 5p": {"electrons_per_atom": 1.0, "centre_eV": null, "lower_mark_eV": null, "upper_mark_eV": -1.5}, "I 5p": {"electrons_per_atom": 5.3, "centre_eV": -2.1, "lower_mark_eV": -3.4, "upper_mark_eV": -1.0}}, "shares_within_0.3_eV_of_the_valence_band_top_percent": {"I 5p": 53, "In 5s": 38, "Pr 5d": 4, "In 5p": 2, "Tl 6s": 1, "Tl 6p": 1, "the rest": 2}, "shares_within_0.3_eV_of_the_conduction_band_bottom_percent": {"Pr 5d": 70, "In 5p": 10, "Tl 6p": 8, "I 5p": 6, "the rest": 6}, "shares_of_the_highest_filled_state_percent": {"I 5p": 48, "In 5s": 41, "Pr 5d": 6, "In 5p": 3, "Tl 6p": 1, "the rest": 1}, "shares_of_the_lowest_empty_state_percent": {"Pr 5d": 69, "In 5p": 15, "Tl 6p": 7, "I 5p": 2, "the rest": 6}}, "ground_state": {"method": "r²SCAN+rVV10", "program": "our DFT code", "energy_above_hull_meV_per_atom": 84, "magnetic_order_without_4f_moments": "none"}, "notes_on_the_results": {"notes": ["Part of Tl 6p lies far down, among the s bands, which pull its lower mark down to −12.3 eV, and can pull its centre too, which comes out at −4.17 eV, so neither is given as a value.", "Part of Pr 5d lies far down, among the s bands, which pull its lower mark down to −9.8 eV, and can pull its centre too, which comes out at −2.91 eV, so neither is given as a value.", "Part of In 5p lies far down, among the s bands, which pull its lower mark down to −12.3 eV, and can pull its centre too, which comes out at −3.71 eV, so neither is given as a value.", "The remaining notes are on the crystal's structure and ground state.", "The crystal's relaxation moved far from the starting structure.", "The ground state's band edges weren't searched for again with spin–orbit coupling, so its gap with that may be too wide."]}, "run_times": {"this_property": ["Our DFT code, r²SCAN+rVV10 single point with density of states (10 atoms, 4×4×4 k-mesh, 8×8×8 k-mesh for the density of states): 89 s on 16 vCPUs (Intel Xeon)."]}}